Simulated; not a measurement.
{"series": "on α-cristobalite SiO₂(101) with 4.9 single silanols per nm²: first SiCl₄ binds at O–H and loses Cl as HCl; then H₂O replaces the grafted group's Cl with OH, releasing HCl (three times); and in this step M(NMe₂)₄ binds at the grafted group's O–H and loses NMe₂ as HNMe₂", "what_changes": "the central atom M", "about": "These values are gathered from the members' own records, and the series may have further members that aren't given here. A pair of members is compared in the methods that have both. The methods disagree on it if two put it in opposite orders, each by more than any stated margin, and it's otherwise too close to tell if one is within that margin. Signs are counted likewise. A percentage is null where the mean size is within the margin. Agreement between methods doesn't show that they're right.", "quantities": [{"quantity": "the adsorption energy, in eV", "methods_and_checks": ["Plane-wave PAW DFT on slabs in VASP 6.6.1, with no zero-point terms. A learned potential proposed the structures, r²SCAN+rVV10 converged them, and any other method is a single point on those. This sort of step missed our check against measurements. Against 4 measured apparent activation energies, of silanes with silica's OH and of water with Al–CH₃, with zero-point terms added, r²SCAN+rVV10 was off by 0.27 eV on average (31% of their mean size), and too low in 2. On the same structures the error was 0.26 eV (30%) in HSE06-D3(BJ), 0.28 eV (33%) in rev-vdW-DF2, 0.48 eV (56%) in RPBE. Of 5 differences over 0.3 eV between those cases, r²SCAN+rVV10 had the right sign in 3, and was off by 0.45 eV (55%) on average. One reference was measured in supercritical CO₂, and one is our slope through two measured rates. No barrier of a metal precursor, or on a nitride, was checked. As a rough test of energies, one molecule's ligand exchanges in r²SCAN+rVV10 released this share of a whole cycle's measured heat, which includes the film's condensation: 72% for Al₂O₃. These checks, and any counts of repeated searches, are from calculations in our DFT code, another code. On our DFT code's structures for 81 cases, VASP's barriers and energies differed from that code's by a mean 0.016 eV in r²SCAN+rVV10 (1.4% of their mean size), by 0.009 eV or less in HSE06-D3(BJ) and RPBE (under 1%), and by 0.031 eV in rev-vdW-DF2 (3%). In the 38 quickest of 64 cases that were repeated whole, r²SCAN+rVV10's values differed by a median 0.013 eV (1%). But three of those searches ended with another path or site, and had values up to fourfold, or 1.5 eV, apart. RPBE has no dispersion term, so can put a state that dispersion binds, as it does a large adsorbed molecule, far too high. The methods' agreement is therefore also counted without it. A value “on a cluster” is a hybrid's on the slab, corrected to the named method on a cluster that is cut from it, and so isn't independent of that hybrid's."], "members": [{"member": "Sn", "r²SCAN+rVV10": -1.5, "HSE06-D3(BJ)": -1.49, "rev-vdW-DF2": -1.45, "RPBE": -0.14, "ωB97M-V on a cluster": -1.48}, {"member": "Zr", "r²SCAN+rVV10": -1.63, "HSE06-D3(BJ)": -1.52, "rev-vdW-DF2": -1.5, "RPBE": 0.12, "ωB97M-V on a cluster": -1.54}], "agreement": {"margin": 0.03, "all methods but RPBE and ωB97M-V on a cluster": {"on_each_member's_sign": {"agree": 2, "disagree": 0}, "on_each_pair's_order": {"agree": 0, "disagree": 0, "too_close_to_tell": 1}}, "all methods": {"on_each_member's_sign": {"agree": 1, "disagree": 1}, "on_each_pair's_order": {"agree": 0, "disagree": 1}}, "HSE06-D3(BJ) against r²SCAN+rVV10": {"on_each_member's_sign": {"agree": 2, "disagree": 0}, "on_each_pair's_order": {"agree": 0, "disagree": 0, "too_close_to_tell": 1}, "mean_difference": 0.06, "mean_absolute_difference_as_percent_of_the_mean_size": 3.8, "mean_absolute_difference_in_changes_between_members_as_percent_of_their_mean_size": 76.9}, "rev-vdW-DF2 against r²SCAN+rVV10": {"on_each_member's_sign": {"agree": 2, "disagree": 0}, "on_each_pair's_order": {"agree": 1, "disagree": 0}, "mean_difference": 0.09, "mean_absolute_difference_as_percent_of_the_mean_size": 5.8, "mean_absolute_difference_in_changes_between_members_as_percent_of_their_mean_size": 61.5}, "RPBE against r²SCAN+rVV10": {"on_each_member's_sign": {"agree": 1, "disagree": 1}, "on_each_pair's_order": {"agree": 0, "disagree": 1}, "mean_difference": 1.55, "mean_absolute_difference_as_percent_of_the_mean_size": 99.4, "mean_absolute_difference_in_changes_between_members_as_percent_of_their_mean_size": 300.0}, "ωB97M-V on a cluster against r²SCAN+rVV10": {"on_each_member's_sign": {"agree": 2, "disagree": 0}, "on_each_pair's_order": {"agree": 1, "disagree": 0}, "mean_difference": 0.055, "mean_absolute_difference_as_percent_of_the_mean_size": 3.5, "mean_absolute_difference_in_changes_between_members_as_percent_of_their_mean_size": 53.8}}}, {"quantity": "the reaction energy, in eV", "methods_and_checks": ["Plane-wave PAW DFT on slabs in VASP 6.6.1, with no zero-point terms. A learned potential proposed the structures, r²SCAN+rVV10 converged them, and any other method is a single point on those. This sort of step missed our check against measurements. Against 4 measured apparent activation energies, of silanes with silica's OH and of water with Al–CH₃, with zero-point terms added, r²SCAN+rVV10 was off by 0.27 eV on average (31% of their mean size), and too low in 2. On the same structures the error was 0.26 eV (30%) in HSE06-D3(BJ), 0.28 eV (33%) in rev-vdW-DF2, 0.48 eV (56%) in RPBE. Of 5 differences over 0.3 eV between those cases, r²SCAN+rVV10 had the right sign in 3, and was off by 0.45 eV (55%) on average. One reference was measured in supercritical CO₂, and one is our slope through two measured rates. No barrier of a metal precursor, or on a nitride, was checked. As a rough test of energies, one molecule's ligand exchanges in r²SCAN+rVV10 released this share of a whole cycle's measured heat, which includes the film's condensation: 72% for Al₂O₃. These checks, and any counts of repeated searches, are from calculations in our DFT code, another code. On our DFT code's structures for 81 cases, VASP's barriers and energies differed from that code's by a mean 0.016 eV in r²SCAN+rVV10 (1.4% of their mean size), by 0.009 eV or less in HSE06-D3(BJ) and RPBE (under 1%), and by 0.031 eV in rev-vdW-DF2 (3%). In the 38 quickest of 64 cases that were repeated whole, r²SCAN+rVV10's values differed by a median 0.013 eV (1%). But three of those searches ended with another path or site, and had values up to fourfold, or 1.5 eV, apart. RPBE has no dispersion term, so can put a state that dispersion binds, as it does a large adsorbed molecule, far too high. The methods' agreement is therefore also counted without it. A value “on a cluster” is a hybrid's on the slab, corrected to the named method on a cluster that is cut from it, and so isn't independent of that hybrid's."], "members": [{"member": "Sn", "r²SCAN+rVV10": -1.48, "HSE06-D3(BJ)": -1.51, "rev-vdW-DF2": -1.43, "RPBE": -0.74}, {"member": "Zr", "r²SCAN+rVV10": -1.64, "HSE06-D3(BJ)": -1.71, "rev-vdW-DF2": -1.54, "RPBE": -0.88}], "agreement": {"margin": 0.03, "all methods but RPBE": {"on_each_member's_sign": {"agree": 2, "disagree": 0}, "on_each_pair's_order": {"agree": 1, "disagree": 0}}, "all methods": {"on_each_member's_sign": {"agree": 2, "disagree": 0}, "on_each_pair's_order": {"agree": 1, "disagree": 0}}, "HSE06-D3(BJ) against r²SCAN+rVV10": {"on_each_member's_sign": {"agree": 2, "disagree": 0}, "on_each_pair's_order": {"agree": 1, "disagree": 0}, "mean_difference": -0.05, "mean_absolute_difference_as_percent_of_the_mean_size": 3.2, "mean_absolute_difference_in_changes_between_members_as_percent_of_their_mean_size": 25.0}, "rev-vdW-DF2 against r²SCAN+rVV10": {"on_each_member's_sign": {"agree": 2, "disagree": 0}, "on_each_pair's_order": {"agree": 1, "disagree": 0}, "mean_difference": 0.075, "mean_absolute_difference_as_percent_of_the_mean_size": 4.8, "mean_absolute_difference_in_changes_between_members_as_percent_of_their_mean_size": 31.2}, "RPBE against r²SCAN+rVV10": {"on_each_member's_sign": {"agree": 2, "disagree": 0}, "on_each_pair's_order": {"agree": 1, "disagree": 0}, "mean_difference": 0.75, "mean_absolute_difference_as_percent_of_the_mean_size": 48.1, "mean_absolute_difference_in_changes_between_members_as_percent_of_their_mean_size": 12.5}}}]}